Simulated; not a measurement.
{"formula": "Er3CuSiS7", "space_group": "P6_3", "property": "second-order optical susceptibility", "method": {"name": "r²SCAN perturbation theory to third order, for the electrons at low frequency with the ions held", "program": "Our DFT code, with our own scripts for the figures over directions", "known_error": "In our tests on 17 crystals with gaps over 1.5 eV in r²SCAN, a main entry was typically 15% from the one measured with infrared light and at worst 3 times it, in NaNO₂, and small entries were far rougher."}, "notes": ["The response has local fields but no excitons, and keeps r²SCAN's own gap, which is about 2.2 eV on its k-mesh, though a mesh can miss the band edges.", "d is half of χ⁽²⁾, in Voigt's notation with x along a and z along c. Symmetry, and Kleinman's at low frequency, gives the entries that aren't listed, and all change sign in the inverted crystal.", "A powder's d is Kurtz and Perry's root mean square over orientations, which ignores phase matching. The largest d is a size, without its sign.", "Copper's filled 3d levels lie too high in r²SCAN, which often makes the gap far too narrow, so the electrons' response may be several times too large.", "The tests that give the known error had no compound of Er.", "The remaining notes are on the crystal's structure and ground state.", "Er is calculated as trivalent, with its 4f electrons held in the core, so their moment and levels are left out. Its PAW file is pslibrary's, regenerated with an added f projector that was set by agreement with VASP.", "r²SCAN puts Cu's and Ag's filled d levels too high, so such a compound's gap is typically 0.6 to 1.1 eV too narrow, and can close."], "values": {"powder_d_pm_per_V": 3.09, "largest_d_with_pump_and_harmonic_polarised_alike_pm_per_V": 6.92, "light_polarised_for_that_d": "along c", "d_pm_per_V": {"d33": 6.92, "d31": 0.42}, "refractive_indices_for_light_polarised": {"across c": 2.643, "along c": 2.59}, "miller_ratio_pm_per_V": 0.015}, "structure": {"cell": {"a": 9.769, "c": 5.693}, "sites": [["Er", "6c", 0.1323, 0.358, 0], ["Cu", "2a", 0, 0, 0.4436], ["Si", "2b", "1/3", "2/3", 0.5891], ["S", "2b", "1/3", "2/3", 0.2196], ["S", "6c", 0.0982, 0.259, 0.4634], ["S", "6c", 0.1048, 0.581, 0.7393]], "relaxed_in": "r²SCAN", "starting_structure": "a calculated one from the Materials Project"}, "ground_state": {"method": "r²SCAN", "program": "our DFT code", "energy_above_hull_meV_per_atom": 0, "magnetic_order_without_4f_moments": "none"}, "notes_on_the_results": {"notes": ["Miller's ratio is the powder's d over the cube of the mean linear susceptibility. The run bounds its own numerical error at 0.16 pm/V in an entry of d."]}, "run_times": {"this_property": ["Our DFT code, r²SCAN DFPT Raman tensors and χ⁽²⁾ with their ground state (24 atoms, 36 k-points, 288-point k-mesh for the field's response in a reduced basis): 1.8 h on 16 vCPUs (Intel Xeon)."]}}